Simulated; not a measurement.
{"formula": "NaMn(SeO4)2", "space_group": "C2/m", "property": "orbital make-up of the electronic states", "method": {"name": "r²SCAN, with Löwdin's projections of the states", "program": "our DFT code", "known_error": "In our tests on 61 crystals, our DFT code and VASP agreed within 0.05 eV on a centre and 1 point on a share nine times in ten, but another choice of orbitals often changes a share by 10 to 60% of itself, and typically moves a centre by 0.1 eV, or by 0.3 for an early metal's d and 0.7 for a metal's p."}, "notes": ["Our DFT code projects the states on free atoms' orbitals, made orthogonal by Löwdin's method, and our own script averages over energy, so counts and shares are approximate.", "A shell's centre is the mean energy of the middle 80% of its filled states, over all its element's atoms, and its marks are the means around their 10% and 90% points. Its count includes its share of the bonds, so a formally empty shell has one too.", "What a shell has below the lowest energy that is counted, as in the 2s bands of N, O and F, is left out, so its count can be short.", "Energies are from the valence-band top, and states are counted down to −12 eV. A shell may have gaps between its marks, so its centre is a mean and needn't be a level. Weight in a distant band can pull a mark far out, and the centre too.", "The shares of the highest filled and the lowest empty state are means over any states that are degenerate with them. Those within 0.3 eV can differ, since a flatter band nearby can outweigh that state.", "The rest of the states lies in shells that aren't named, such as most elements' outer s, or in no orbital, as between the atoms. Most metals' empty p shells aren't projected on, so their neighbours' counts and shares take in part of that weight.", "These states are calculated without spin–orbit coupling, which would split Se 4p.", "The remaining notes are on the crystal's structure and ground state.", "r²SCAN can choose the wrong magnetic order, or give one to a crystal that really has none."], "caution": "The crystal's structure or ground state is in some doubt; see the notes after the results.", "values": {"filled_shells": {"Mn 3d": {"electrons_per_atom": 4.9, "centre_eV": -3.08, "lower_mark_eV": -6.2, "upper_mark_eV": -0.6}, "Se 4p": {"electrons_per_atom": 1.4, "centre_eV": -6.58, "lower_mark_eV": -7.6, "upper_mark_eV": -3.8}, "O 2p": {"electrons_per_atom": 4.9, "centre_eV": -3.54, "lower_mark_eV": -7.4, "upper_mark_eV": -1.6}}, "shares_within_0.3_eV_of_the_valence_band_top_percent": {"Mn 3d": 51, "O 2p": 43, "Se 4p": 1, "the rest": 5}, "shares_within_0.3_eV_of_the_conduction_band_bottom_percent": {"Mn 3d": 55, "O 2p": 33, "Se 4p": 2, "the rest": 10}, "shares_of_the_highest_filled_state_percent": {"Mn 3d": 49, "O 2p": 45, "Se 4p": 1, "the rest": 5}, "shares_of_the_lowest_empty_state_percent": {"Mn 3d": 54, "O 2p": 32, "Se 4p": 2, "the rest": 12}}, "structure": {"cell": {"a": 7.973, "b": 5.529, "c": 7.171, "beta": 94.07}, "sites": [["Na", "2a", 0, 0, 0], ["Mn", "2c", 0, 0, 0.5], ["Se", "4i", 0.3683, 0, 0.7292], ["O", "4i", 0.2345, 0, 0.5375], ["O", "4i", 0.2853, 0, 0.9267], ["O", "8j", 0.0137, 0.2556, 0.2893]], "relaxed_in": "r²SCAN", "starting_structure": "a calculated one, made by putting other elements into a structure from the Materials Project or the Crystallography Open Database and relaxing it with the learned potential PET-OMat"}, "ground_state": {"method": "r²SCAN", "program": "our DFT code", "energy_above_hull_meV_per_atom": 54, "magnetic_order": "antiferromagnetic"}, "notes_on_the_results": {"notes": ["The remaining notes are on the crystal's structure and ground state.", "Without a U, the gap in r²SCAN of a compound with moments on an open d shell can be several times too narrow."]}, "run_times": {"this_property": ["Our DFT code, r²SCAN single point with density of states (24 atoms, 72 k-points, 576-point k-mesh for the density of states, spin-polarised): 2.7 min on 16 vCPUs (Intel Xeon)."]}}